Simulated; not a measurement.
{"material": "amorphous Sr₀.₈Zr₀.₂O₁.₂ on GaN", "family": "amorphous insulators on GaN and silicon carbide", "design": {"channel": "GaN", "host": "Sr", "guest": "Zr", "share": 0.2, "nitrogen": 0}, "what": "one cell of amorphous Sr₀.₈Zr₀.₂O₁.₂", "formula": "Sr36Zr9O54", "method": "Quenched from the melt with the learned potential PET-MAD, which also gave the vibrations, and relaxed with its cell in r²SCAN (our DFT code). The gap with vibrations is from one snapshot, so its difference from the gap at rest is noisy. A gap is at Γ. It passes over one filled level for every 20 anions, and up to as many empty ones that are spread over fewer than ten atoms. Our DFT code is version 0.2.0, and VASP is version 6.6.1, in our patched build r10. PET-MAD gives forces in two ways, as the gradient of its energy and by a quicker direct prediction, which needn't agree with it. This cell was quenched with the gradient, and the glasses in the method's own check against measurements with the direct forces. The optical permittivity is from r²SCAN in VASP.", "check_against_measurements": {"summary": "Barriers for holes were compared with 18 photoemission values from three groups, mostly of simple oxides on GaN. A change of insulator within one group's values was 0.63 eV off, against 1.03 eV for predicting no change, but among the metal oxides alone it was hardly better than predicting no change. Barriers for electrons failed the same check (1.6 eV off, no better than no change), and oxynitrides, the interface's own dipole and the other properties are unchecked.", "properties": {"barrier for holes": {"bar": "missed, with an error in a change of 0.63 eV, where 0.5 was allowed and predicting no change gives 1.03", "least_change_taken_as_resolved": "0.65 eV"}}, "failed": {"barrier for electrons": "an error in a change of 1.63 eV, against a bar of 0.50 and 1.60 for predicting no change"}}, "known_limit": "Against 12 measured cases on GaN and SiC, ten of this method's conduction edges were within about 0.8 eV, as often high as low. MgO's was about 3 eV too low, and that of an oxide of Al and Ti 1.5 eV too high. So a change in the barrier for electrons between insulators was no better than predicting none.", "caveats": ["By our own rule, a cell is partly crystallised if its cations' strongest Bragg peak is over half a perfect crystal's. Glassy ones have 0.15 to 0.4 of it, and some lie between.", "The hybrid's gaps of these glasses can miss those of real films by about 2 eV either way. Silica's is 9.9 eV against a measured 8.9 (Afanas'ev and Stesmans, 2000), and MgO's barriers on GaN are 2.3 eV for holes and 0.1 for electrons, against a measured 1.2 and 2.8 (Supardan and colleagues, 2019)."], "quench_ps": 13.8, "partly_crystallised": false, "density_g_cm3": 4.428, "optical_permittivity_zz": 3.396, "gap_ev": {"r2scan": 2.99, "hse06": 3.91, "dielectric_dependent_pbe0": 5.011, "dielectric_dependent_pbe0_with_vibrations": 4.718}, "cations": {"Sr": {"anions_around": 5.417, "median_bond_angstrom": 2.51}, "Zr": {"anions_around": 5.222, "median_bond_angstrom": 2.056}}, "largest_force_left_ev_angstrom": 0.015, "structure_from_learned_potential": {"lattice_angstrom": [[12.23, 0.0, 0.0], [0.0, 12.23, 0.0], [0.0, 0.0, 12.23]], "sites_fractional": [["O", 0.3664, 0.1884, 0.0003], ["Sr", 0.4248, 0.9032, 0.6256], ["O", 0.0943, 0.9948, 0.7846], ["O", 0.3666, 0.6181, 0.0482], ["Sr", 0.4857, 0.3098, 0.0978], ["Sr", 0.9143, 0.0609, 0.4067], ["O", 0.5101, 0.4473, 0.2478], ["Sr", 0.6979, 0.5637, 0.2517], ["O", 0.3046, 0.0789, 0.5815], ["O", 0.6709, 0.0279, 0.9781], ["Sr", 0.7404, 0.4749, 0.6464], ["O", 0.2791, 0.4461, 0.1794], ["Zr", 0.4262, 0.5777, 0.1975], ["O", 0.034, 0.9434, 0.3036], ["O", 0.0526, 0.7323, 0.6576], ["Sr", 0.3527, 0.0591, 0.1518], ["Sr", 0.5338, 0.407, 0.8276], ["Sr", 0.0206, 0.7672, 0.4103], ["O", 0.8207, 0.422, 0.1924], ["Sr", 0.2088, 0.0169, 0.4166], ["O", 0.2464, 0.838, 0.4782], ["O", 0.0609, 0.0845, 0.5595], ["Sr", 0.4859, 0.0557, 0.9019], ["Sr", 0.1008, 0.2689, 0.1596], ["O", 0.1397, 0.6038, 0.0109], ["O", 0.7017, 0.9718, 0.2395], ["Zr", 0.9989, 0.58, 0.6156], ["O", 0.2968, 0.1023, 0.8139], ["O", 0.3164, 0.6354, 0.2981], ["Sr", 0.71, 0.1879, 0.8248], ["Sr", 0.0352, 0.7014, 0.8689], ["O", 0.583, 0.8939, 0.4599], ["Sr", 0.4178, 0.7822, 0.3919], ["O", 0.5354, 0.6915, 0.2301], ["O", 0.9963, 0.8414, 0.0743], ["O", 0.9356, 0.4235, 0.6436], ["Zr", 0.5734, 0.0146, 0.3383], ["O", 0.4641, 0.3266, 0.4818], ["O", 0.5456, 0.1613, 0.2292], ["Sr", 0.7851, 0.4045, 0.995], ["Sr", 0.7003, 0.0154, 0.5802], ["Sr", 0.5751, 0.8497, 0.1005], ["Sr", 0.8964, 0.4248, 0.3858], ["O", 0.9778, 0.1084, 0.0991], ["O", 0.6289, 0.7644, 0.9224], ["O", 0.8462, 0.2411, 0.4514], ["Sr", 0.9621, 0.1006, 0.8949], ["O", 0.0979, 0.6654, 0.2591], ["Sr", 0.9561, 0.9008, 0.6696], ["Sr", 0.4806, 0.5165, 0.4706], ["O", 0.063, 0.4285, 0.267], ["O", 0.8526, 0.9033, 0.5021], ["O", 0.8461, 0.6897, 0.3198], ["Zr", 0.1684, 0.5329, 0.3326], ["O", 0.2036, 0.9466, 0.096], ["O", 0.77, 0.6675, 0.0837], ["O", 0.2242, 0.1607, 0.2646], ["Sr", 0.2492, 0.703, 0.6241], ["Sr", 0.736, 0.7383, 0.4766], ["O", 0.9106, 0.5593, 0.9305], ["O", 0.0627, 0.5675, 0.4648], ["O", 0.373, 0.4089, 0.9463], ["Sr", 0.2311, 0.3918, 0.6221], ["O", 0.8479, 0.6355, 0.5992], ["O", 0.5967, 0.1203, 0.4607], ["Zr", 0.2862, 0.2613, 0.8763], ["O", 0.4371, 0.9459, 0.2815], ["Sr", 0.9593, 0.5783, 0.1397], ["Sr", 0.8309, 0.8232, 0.1885], ["O", 0.2672, 0.4532, 0.4391], ["Zr", 0.0549, 0.9716, 0.1458], ["O", 0.163, 0.3452, 0.9723], ["O", 0.3216, 0.8113, 0.7705], ["Zr", 0.1772, 0.0978, 0.6838], ["Sr", 0.9226, 0.2272, 0.6327], ["O", 0.6844, 0.496, 0.4475], ["Sr", 0.6433, 0.2976, 0.3977], ["O", 0.1367, 0.2483, 0.744], ["Sr", 0.4433, 0.7248, 0.8903], ["O", 0.8368, 0.0564, 0.737], ["O", 0.4202, 0.8979, 0.9961], ["O", 0.8819, 0.2728, 0.8774], ["O", 0.6368, 0.3058, 0.6943], ["O", 0.4434, 0.683, 0.566], ["Sr", 0.7187, 0.1362, 0.1218], ["Sr", 0.4772, 0.1973, 0.6185], ["Sr", 0.216, 0.7469, 0.1358], ["Sr", 0.0197, 0.4081, 0.8367], ["O", 0.6849, 0.5335, 0.8502], ["Sr", 0.7128, 0.914, 0.8315], ["Zr", 0.7647, 0.6622, 0.9185], ["O", 0.6269, 0.2902, 0.976], ["O", 0.1314, 0.5321, 0.7199], ["O", 0.8545, 0.778, 0.8399], ["Zr", 0.25, 0.4845, 0.0243], ["Sr", 0.2443, 0.932, 0.8985], ["O", 0.3672, 0.3176, 0.7467], ["Sr", 0.3481, 0.3055, 0.3354], ["O", 0.5645, 0.0128, 0.7245]]}, "structure_after_r2scan": {"lattice_angstrom": [[12.546, -0.221, 0.115], [-0.221, 11.829, 0.087], [0.115, 0.087, 12.234]], "sites_fractional": [["O", 0.3623, 0.1595, 0.9875], ["Sr", 0.4525, 0.8852, 0.6312], ["O", 0.094, 0.9829, 0.7926], ["O", 0.3876, 0.6057, 0.0757], ["Sr", 0.4778, 0.2968, 0.0871], ["Sr", 0.8962, 0.0559, 0.3902], ["O", 0.4984, 0.4159, 0.2431], ["Sr", 0.6742, 0.5442, 0.2496], ["O", 0.2648, 0.1721, 0.5587], ["O", 0.6881, 0.0054, 0.0052], ["Sr", 0.7666, 0.4987, 0.6481], ["O", 0.2425, 0.4567, 0.1738], ["Zr", 0.3941, 0.5433, 0.2387], ["O", 0.0389, 0.9469, 0.3085], ["O", 0.0433, 0.7196, 0.69], ["Sr", 0.3566, 0.031, 0.1541], ["Sr", 0.5401, 0.4001, 0.8146], ["Sr", 0.9861, 0.7531, 0.3838], ["O", 0.8201, 0.4277, 0.1908], ["Sr", 0.1926, 0.0364, 0.4245], ["O", 0.2923, 0.8969, 0.5163], ["O", 0.052, 0.0735, 0.5707], ["Sr", 0.5042, 0.0322, 0.9227], ["Sr", 0.1303, 0.2734, 0.1837], ["O", 0.1804, 0.6148, 0.9586], ["O", 0.7302, 0.0184, 0.2754], ["Zr", 0.0266, 0.5783, 0.6053], ["O", 0.3079, 0.0983, 0.7814], ["O", 0.2894, 0.6685, 0.2851], ["Sr", 0.7208, 0.1949, 0.8157], ["Sr", 0.0162, 0.7334, 0.8859], ["O", 0.5888, 0.8949, 0.4601], ["Sr", 0.4051, 0.7869, 0.3961], ["O", 0.513, 0.6486, 0.2891], ["O", 0.9631, 0.8418, 0.0748], ["O", 0.9428, 0.4338, 0.656], ["Zr", 0.5772, 0.0148, 0.333], ["O", 0.4585, 0.3472, 0.5278], ["O", 0.5314, 0.1425, 0.2151], ["Sr", 0.7931, 0.4056, 0.9883], ["Sr", 0.7008, 0.0346, 0.5713], ["Sr", 0.5297, 0.7721, 0.1106], ["Sr", 0.8856, 0.4167, 0.3809], ["O", 0.002, 0.1132, 0.1032], ["O", 0.6087, 0.7554, 0.8909], ["O", 0.8289, 0.2271, 0.472], ["Sr", 0.9811, 0.1151, 0.8985], ["O", 0.0757, 0.6405, 0.2386], ["Sr", 0.9518, 0.9039, 0.6653], ["Sr", 0.4954, 0.5353, 0.4811], ["O", 0.071, 0.3969, 0.3359], ["O", 0.8393, 0.9056, 0.5075], ["O", 0.8194, 0.7192, 0.2853], ["Zr", 0.1651, 0.5375, 0.3318], ["O", 0.1915, 0.9333, 0.0926], ["O", 0.7175, 0.6727, 0.0758], ["O", 0.256, 0.1551, 0.2681], ["Sr", 0.2434, 0.7206, 0.6302], ["Sr", 0.7307, 0.743, 0.4554], ["O", 0.8969, 0.5792, 0.9442], ["O", 0.12, 0.6173, 0.4694], ["O", 0.3825, 0.4024, 0.9454], ["Sr", 0.27, 0.3816, 0.5867], ["O", 0.8926, 0.623, 0.5214], ["O", 0.5485, 0.1249, 0.456], ["Zr", 0.2884, 0.2538, 0.8722], ["O", 0.4775, 0.9102, 0.2522], ["Sr", 0.9147, 0.6151, 0.14], ["Sr", 0.7825, 0.8619, 0.1466], ["O", 0.3154, 0.4704, 0.3821], ["Zr", 0.0491, 0.9627, 0.1471], ["O", 0.1746, 0.3426, 0.9706], ["O", 0.3304, 0.8189, 0.7723], ["Zr", 0.1717, 0.0996, 0.6832], ["Sr", 0.9322, 0.228, 0.6361], ["O", 0.6876, 0.5063, 0.4535], ["Sr", 0.6462, 0.3044, 0.4844], ["O", 0.1298, 0.2333, 0.7698], ["Sr", 0.4229, 0.7047, 0.8817], ["O", 0.8408, 0.061, 0.7361], ["O", 0.4058, 0.8722, 0.0054], ["O", 0.8905, 0.2827, 0.8745], ["O", 0.6606, 0.3151, 0.6786], ["O", 0.4328, 0.6875, 0.5797], ["Sr", 0.7093, 0.157, 0.1255], ["Sr", 0.4464, 0.175, 0.6361], ["Sr", 0.2214, 0.7341, 0.1216], ["Sr", 0.0435, 0.4202, 0.8332], ["O", 0.6932, 0.5238, 0.8378], ["Sr", 0.7153, 0.9221, 0.8326], ["Zr", 0.7435, 0.6639, 0.9111], ["O", 0.628, 0.2789, 0.9704], ["O", 0.1573, 0.5126, 0.6812], ["O", 0.8378, 0.7787, 0.8279], ["Zr", 0.2624, 0.4864, 0.014], ["Sr", 0.253, 0.9391, 0.8954], ["O", 0.3697, 0.3211, 0.7493], ["Sr", 0.4013, 0.2617, 0.3602], ["O", 0.5779, 0.0309, 0.7339]]}, "run_times": ["r²SCAN and HSE06 on the channel's crystal in our DFT code (4 atoms): 11 s on 16 vCPUs (Intel Xeon).", "melt and quench of the insulator on the channel with PET-MAD, 10 runs (287 atoms): 1,394 to 1,712 s each on 16 vCPUs (AMD EPYC).", "r²SCAN relaxation of the stack in our DFT code, 10 runs (377 atoms): 481 to 1,239 s each on 16 vCPUs (AMD EPYC, Intel Xeon).", "melt, quench and vibrations of the glass with PET-MAD, on its energy's gradient, 6 runs (99 atoms): 2,313 to 2,457 s each on 4 vCPUs (AMD EPYC).", "r²SCAN relaxation of the glass in our DFT code, 6 runs (99 atoms): 194 to 724 s each on 16 vCPUs (AMD EPYC, Intel Xeon).", "levels of the glass in our DFT code, once with HSE06 and twice with dielectric-dependent PBE0, 6 runs (99 atoms): 250 to 419 s each on 16 vCPUs (AMD EPYC)."]}